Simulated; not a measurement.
{"formula": "Ca2AcSnN", "space_group": "P4/mmm", "property": "Bader charges", "method": {"name": "r²SCAN+rVV10, with Bader's analysis of the density", "program": "our DFT code", "known_error": "In our tests on over 100 crystals, our DFT code's and VASP's mean charges of an element differed by 0.01 e in the median, and by about 0.3 e at most, in perchlorates, where our DFT code's match a calculation with all the electrons."}, "notes": ["A Bader charge is not an oxidation state: in a salt it's usually smaller, and in an alloy it also counts how the atoms share the space.", "Our own script averages the atoms' charges, and gives any maximum of the density on a bond between two like atoms of a non-metal or metalloid to those atoms.", "Electrons between the atoms, as in an electride, count as an atom's unless the density has a maximum there.", "The values leave out spin–orbit coupling."], "caution": "The crystal's structure or ground state is in some doubt; see the notes after the results.", "structure": {"cell": {"a": 4.954, "c": 5.228}, "sites": [["Ca", "2e", 0, 0.5, 0.5], ["Ac", "1a", 0, 0, 0], ["Sn", "1c", 0.5, 0.5, 0], ["N", "1b", 0, 0, 0.5]], "relaxed_in": "r²SCAN+rVV10", "starting_structure": "a calculated one from the Alexandria database"}, "values": {"mean_charges_e": {"Ca": 1.36, "Ac": 1.61, "Sn": -2.31, "N": -2.03}, "mean_basin_volumes_Å3": {"Ca": 15.0, "Ac": 26.8, "Sn": 52.4, "N": 19.1}}, "ground_state": {"method": "r²SCAN+rVV10", "program": "our DFT code", "energy_above_hull_meV_per_atom": 0, "magnetic_order": "none"}, "notes_on_the_results": {"notes": ["The remaining notes are on the crystal's structure and ground state.", "The ground state's bands, in r²SCAN+rVV10, touch or overlap only slightly, and that functional can close a real gap."]}, "run_times": {"this_property": ["Our DFT code, r²SCAN+rVV10 single point with Bader charges (5 atoms, 686 k-points): 26 s on 4 vCPUs (Intel Xeon)."]}}